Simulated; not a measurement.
{"formula": "Zn2MnWN4", "space_group": "I-42m", "property": "electric field gradients and quadrupole couplings", "method": {"name": "r²SCAN", "program": "dft", "known_error": "In our tests on 74 crystals, none a known magnet or with a U, 83 quadrupole couplings lay typically 10% from the measured ones, but small ones can be far off, and in four salts with nearly degenerate d orbitals Fe's Mössbauer splittings were mostly 1.6 to 3 times too large."}, "notes": ["The gradients are for atoms at rest. Vzz is the tensor's principal value of largest size. A coupling is the size of eQVzz/h, for the isotope's tabulated quadrupole moment Q (Stone, IAEA, INDC(NDS)-0833, 2021).", "Spin–orbit coupling is left out, which can move the gradients at and beside W. In our tests it moved some heavy elements' by next to nothing, and Bi's in Bi₂Se₃ by over half.", "We haven't compared a gradient at W with measurement, so the known error doesn't cover it.", "The gradients are those of the magnetic state, whose order, uneven filling of the orbitals or slight distortion can give a site a gradient or an asymmetry that the structure's symmetry forbids. Where it makes a site's atoms differ, the largest is given. An NQR line leaves out the hyperfine field of that order, which would split it.", "The remaining notes are on the crystal's structure and ground state.", "r²SCAN can choose the wrong magnetic order, or give one to a crystal that really has none."], "caution": "Some of these results are doubtful; see the notes after them.", "structure": {"cell": {"a": 4.674, "c": 9.058}, "sites": [["Zn", "4d", 0, 0.5, 0.25], ["Mn", "2a", 0, 0, 0], ["W", "2b", 0, 0, 0.5], ["N", "8i", 0.2313, 0.2313, 0.3803]], "relaxed_in": "r²SCAN", "starting_structure": "a calculated one from the Alexandria database"}, "values": {"sites": {"Zn": {"Vzz_1e21_V_per_m2": -0.47, "asymmetry": 0.21, "isotope": "67Zn", "quadrupole_coupling_size_MHz": 1.4, "highest_NQR_line_MHz": 0.415}, "Mn": {"Vzz_1e21_V_per_m2": 4.26, "asymmetry": 0.06, "Vzz_axis": "along c", "isotope": "55Mn", "quadrupole_coupling_size_MHz": 34.0, "highest_NQR_line_MHz": 10.2}, "W": {"Vzz_1e21_V_per_m2": -3.3, "asymmetry": 0.01}, "N": {"Vzz_1e21_V_per_m2": -1.46, "asymmetry": 0.84, "isotope": "14N", "quadrupole_coupling_size_MHz": 0.723, "highest_NQR_line_MHz": 0.694}}}, "ground_state": {"method": "r²SCAN", "program": "dft", "energy_above_hull_meV_per_atom": 13, "magnetic_order": "antiferromagnetic"}, "notes_on_the_results": {"notes": ["By Löwdin's projections, Mn's d orbitals hold 5.32 electrons, and dxy + dx²−y² − (dxz + dyz)/2 − dz² is +0.06, with z along the axis of Vzz. These counts move charge from anions to cations, so they compare only between sites with like neighbours, and to about 0.03 electron. A positive imbalance makes Vzz more positive, but uneven p orbitals, which aren't counted, often outweigh it.", "Where the asymmetry is near 1, Vzz's sign and axis say little.", "The remaining notes are on the crystal's structure and ground state.", "Without a U, the gap in r²SCAN of a compound with moments on an open d shell can be several times too narrow."]}, "run_times": {"this_property": ["r²SCAN single point with electric field gradients (16 atoms, 192 k-points, spin-polarised): 28 s on 16 vCPUs (AMD EPYC).", "r²SCAN single point (16 atoms, 192 k-points, spin-polarised): 35 s on 16 vCPUs (AMD EPYC).", "Together these used 17 vCPU-minutes."]}}